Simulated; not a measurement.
{"formula": "K2SrNb6Cl18", "space_group": "R-3", "property": "Bader charges", "method": {"name": "r²SCAN, with Bader's analysis of the density", "program": "our DFT code", "known_error": "In our tests on over 100 crystals, our DFT code's and VASP's mean charges of an element differed by 0.01 e in the median, and by about 0.3 e at most, in perchlorates, where our DFT code's match a calculation with all the electrons."}, "notes": ["Sites are numbered by element in the order of the structure's list, and are given only where an element's atoms differ by 0.05 e or more.", "A Bader charge is not an oxidation state: in a salt it's usually smaller, and in an alloy it also counts how the atoms share the space.", "Our own script averages the atoms' charges, and gives any maximum of the density on a bond between two like atoms of a non-metal or metalloid to those atoms.", "The remaining notes are on the crystal's structure and ground state.", "The gap of a halide in r²SCAN is typically 25 to 35% too narrow, by our tests."], "values": {"mean_charges_e": {"K": 0.9, "Sr": 1.66, "Nb": 1.39, "Cl": -0.66}, "charges_of_unlike_sites_e": {"Cl1": -0.63, "Cl2": -0.74, "Cl3": -0.6}, "mean_basin_volumes_Å3": {"K": 23.2, "Sr": 19.4, "Nb": 13.8, "Cl": 28.7}}, "structure": {"cell": {"a": 9.397, "c": 26.126}, "sites": [["K", "6c", 0, 0, 0.2777], ["Sr", "3a", 0, 0, 0], ["Nb", "18f", 0.029, 0.1924, 0.5455], ["Cl", "18f", 0.0341, 0.2255, 0.3917], ["Cl", "18f", 0.0425, 0.2758, 0.937], ["Cl", "18f", 0.0727, 0.248, 0.1667]], "relaxed_in": "r²SCAN", "starting_structure": "a measured one from the Crystallography Open Database"}, "ground_state": {"method": "r²SCAN", "program": "our DFT code", "energy_above_hull_meV_per_atom": 0, "magnetic_order": "none"}, "run_times": {"this_property": ["Our DFT code, r²SCAN single point with Bader charges (27 atoms, 4×4×4 k-mesh): 15 s on 16 vCPUs (AMD EPYC)."]}}